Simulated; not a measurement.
{"formula": "Hf3N2", "space_group": "R-3m", "property": "optical response and colour of a metal", "method": {"name": "r²SCAN", "program": "dft", "known_error": "In our tests on 21 metals, its reflectance near 633 nm missed the measured one by 4 percentage points in the median, but by 19 to 28 in copper, TiN and AuAl₂, and in an earlier test by 38 in VN."}, "notes": ["The spectrum is that of independent particles, without local fields or spin–orbit coupling. The free electrons' damping isn't calculated, but taken as 0.1 eV. The transitions between bands are smeared by 0.1 eV, and their lifetimes, which would smooth peaks and dips, are left out.", "A reflectance is a flat surface's at normal incidence, and the colour is that of its mirror reflection in daylight. They and ε are means over polarisations. The film is free-standing and has that mean ε, and the sunlight is AM1.5G. The sphere is far smaller than the wavelength, and a value for a range is a mean over photon energy.", "The lowest plasmon is taken as the first energy at which ε₁ rises through zero with an ε₂ under 2, or under 5 if that zero is sharp. The strongest peak of energy loss can lie far higher. Over 8 eV ε₁ often grazes zero, so the plasmon can be many eV wide, and another zero could have counted. Its energy hasn't been tested against measurement."], "caution": "The crystal's structure or ground state is in some doubt; see the notes after the results.", "structure": {"cell": {"a": 3.209, "c": 23.318}, "sites": [["Hf", "3a", 0, 0, 0], ["Hf", "6c", 0, 0, 0.2205], ["N", "6c", 0, 0, 0.388]], "relaxed_in": "r²SCAN", "starting_structure": "a calculated one from the Materials Project"}, "values": {"unscreened_plasma_energy_of_free_electrons_eV": 3.62, "least_unscreened_plasma_energy_over_polarisations_eV": 3.24, "polarisation_of_plasmon_and_onset": "along c", "lowest_plasmon_eV": 18.64, "interband_onset_eV": null, "reflectance_percent": {"450 nm": 46, "550 nm": 50, "633 nm": 54, "650 nm": 54}, "permittivity_at_633_nm": {"ε1": -1.1, "ε2": 16}, "interband_ε2": {"0.5 eV": 29, "0.75 eV": 30, "1 eV": 29, "1.25 eV": 30, "1.5 eV": 22, "2 eV": 15, "3 eV": 9.1, "5 eV": 4.9}, "plasmonic_quality_−ε1/ε2_at_633_nm": 0.07, "colour_CIELAB": {"L*": 76, "a*": 1, "b*": 5, "C*": 5}, "sunlight_absorbed_by_an_opaque_piece_percent": 46, "daylight_through_a_10_nm_film_percent": 32, "width_of_hyperbolic_range_eV": 0.0, "absorption_of_a_small_sphere_in_water_um2_per_um3": {"400 to 700 nm": 21, "700 to 1350 nm": 5.0}, "mean_interband_ε2_from_800_to_2500_nm": 28}, "ground_state": {"method": "r²SCAN", "program": "dft", "energy_above_hull_meV_per_atom": 0, "magnetic_order": "none"}, "notes_on_the_results": {"notes": ["The free electrons' plasma energy is 3.62 eV (3.2 across c and 4.3 along c). The plasmon is given for light polarised along c, where the crystal conducts best. That polarisation's ε₁ first rises through zero at 3.72 eV, but with an ε₂ of 3.8 that is too damped to count as a plasmon. With such a loss a zero counts only if its width is under a fifth of its energy, and this one's width is 1.71 eV. The lowest zero that is sharp, or has little loss, is the plasmon at 18.64 eV.", "Up to 8 eV, the mean ε₂ of the transitions between bands has a local peak of 8.6 at 7.0 eV. For light polarised along c, the ε₂ of the transitions between bands is already over 1 at 0.3 eV, the lowest energy that is looked at, so no onset is given. A clear window, in which it stays under 1 just above the plasmon, is looked for only where the plasmon lies under 5 eV.", "At 633 nm, by axis, ε is 3.1 + 17i across c and −9.4 + 14i along c. Depending on the polarisation, it reflects 48% across c and 64% along c, a contrast of 16 points.", "Between 0.5 and 5 eV, a small sphere of it in water absorbs with its most prominent peak at 3.67 eV, where its cross-section for each volume is 44 μm² per μm³ and ε is −0.22 + 4.0i for the polarisation that absorbs most. The sphere's plasmon needs ε₁ near −3.5 and a small ε₂.", "From 0.58 eV to 3.72 eV, ε₁ is negative for one polarisation and positive for another. But to count as hyperbolic it has to be larger in size than ε₂ in both, and no such range is 0.05 eV wide. Within that stretch it comes nearest at 1.18 eV, where ε is 12 + 28i across c and −16 + 37i along c.", "The remaining notes are on the crystal's structure and ground state.", "Learned potentials relaxed some other structures of this formula and put them higher, and DFT didn't calculate them, so one may still be lower."]}, "run_times": {"this_property": ["r²SCAN single point with independent-particle optics (5 atoms, 1,024 k-points, 38 empty bands): 17 min on 4 vCPUs (AMD EPYC)."]}}